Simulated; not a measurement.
{"formula": "AgMgInF6", "space_group": "P4_2nm", "property": "point defect", "of": {"defect": "Sn on In's site"}, "method": {"name": "DD-RSH-CAM supercell at one k-point, with the atoms held where r²SCAN left them after a search in PBEsol, and corrected for its size", "program": "VASP 6.6.1, with our DFT code for the band gap and the permittivities, and pydefect 0.10.1 for the correction", "known_error": "Seventeen donors' levels were 0.19 eV from measured ones on average, but the six deeper than 0.1 eV were 0.4 off and the worst 1.7."}, "notes": ["Charges from +1 to −1 were calculated, in a supercell of 72 atoms whose images lie 10.1 Å apart. There, at one mean-value k-point, away from Γ, VASP relaxed eleven defect structures with PBEsol, and then, with r²SCAN, the best at each charge that the defect held. A relaxation stops, often at its first step in the second functional, once it is predicted to gain under 4 meV more in the first or 8 meV in the second, and that gain is counted. One that runs out of steps may have up to 50 meV left. The size correction (after Kumagai and Oba) uses a static permittivity of 5.4 to 6.4 by axis.", "Only the nearest neighbours are listed, so longer bonds may be left out.", "In our tests on seven alkali halides, DD-RSH-CAM's gap was within 0.45 eV of the measured one in five, and 0.8 and 1.3 eV too wide in the two fluorides. So this gap may be too wide, and levels may lie nearer one edge or both than is given.", "The remaining notes are on the crystal's structure and ground state.", "r²SCAN puts Cu's and Ag's filled d levels too high, so such a compound's gap is typically 1 to 2 eV too narrow, and can close."], "caution": "Some of these results are doubtful; see the notes after them.", "values": {"host_band_gap_eV": 7.32, "stable_charges": null, "transition_levels": [{"charges": "+1/-1", "above_valence_band_eV": null, "below_conduction_band_eV": null}]}, "structure": {"cell": {"a": 5.036, "c": 9.84}, "sites": [["Ag", "2a", 0, 0, 0], ["Mg", "2a", 0, 0, 0.3309], ["In", "2a", 0, 0, 0.6697], ["F", "4c", 0.1721, 0.1721, 0.4954], ["F", "4c", 0.2102, 0.2102, 0.1954], ["F", "4c", 0.2222, 0.2222, 0.8083]], "relaxed_in": "r²SCAN", "starting_structure": "a calculated one from the Alexandria database"}, "ground_state": {"method": "r²SCAN", "program": "our DFT code", "energy_above_hull_meV_per_atom": 39, "magnetic_order": "none"}, "notes_on_the_results": {"notes": ["VASP then ran DD-RSH-CAM on three of the defect's structures and on the perfect cell, with the atoms held. Those are the states that were stable in r²SCAN or might become so, and the hybrid hasn't tested any other charge. The valence-band top is the perfect cell's highest level, moved by r²SCAN's step from its k-point to the true top, and the gap of 7.3 eV is DD-RSH-CAM's by our DFT code. DD-RSH-CAM's share of exact exchange falls from 100% at short range to 43% at long range, which is the inverse of the crystal's electronic permittivity, and is half way between at 0.3 Å.", "The study in r²SCAN has these doubts. At a charge of +1, but for the move of the valence-band top to HSE06's, holes are bound hardly more deeply than in the perfect crystal, if at all, and may lie on the host. So that charge isn't counted. Whether a charge more positive than −1 is stable isn't known, since that turns on an energy that this method can't give. The hybrid ran only on its structures, so a level beside a charge of +1 isn't settled here either.", "As the Fermi level rises through the gap, the defect's charge seems to go from +1 to −1. (+1/−1) isn't settled, and came out 5.27 eV above the valence-band top and 2.04 eV below the conduction-band bottom. It takes more than one electron at once (negative U), and there the charge 0 lies 0.23 eV higher.", "Counting from the valence-band top, the study from r²SCAN's energies, in HSE06's gap of 3.6 eV, has (+1/−1) at 2.47 eV. That puts (+1/−1) 1.14 eV below HSE06's conduction-band bottom. Not all of that study's levels are settled.", "At a charge of +1, it has 6 F at 2.00 Å, where In had 6 F at 2.08 to 2.11 Å. At a charge of −1, it has 6 F at 2.24 to 2.65 Å, where In had 6 F at 2.08 to 2.11 Å, and lies 0.3 Å off the site, and one F atom has moved 0.9 Å away from the defect's site.", "At a charge of +1, DD-RSH-CAM leaves a force of 0.8 eV/Å, net of any in the perfect cell, on an atom, so that state might gain up to some tenths of an eV by relaxing."]}, "run_times": {"this_property": ["Our DFT code, r²SCAN DFPT permittivity and Born charges with their ground state (18 atoms, 64 k-points, further k-points of its own for the field's response): 20 s on 16 vCPUs (AMD EPYC).", "Our DFT code, RPA@r²SCAN dielectric matrix at one q-point with its ground state (18 atoms, 4 k-points, 1,041 empty bands, 150 eV screening cutoff): 46 s on 16 vCPUs (Intel Xeon).", "Our DFT code, DD-RSH-CAM single point (18 atoms, 75 k-points): 1.9 min on 16 vCPUs (Intel Xeon).", "Our DFT code, DD-RSH-CAM's screened stand-in single point with band energies (18 atoms, 75 k-points, bands at 1 k-point): 2.2 min on 16 vCPUs (Intel Xeon).", "Our DFT code, r²SCAN single point (18 atoms, 75 k-points): 11 s on 4 vCPUs (AMD EPYC).", "Our DFT code, HSE06 single point with band energies (18 atoms, 75 k-points, bands at 1 k-point): 77 s on 16 vCPUs (AMD EPYC).", "Our DFT code, r²SCAN single point with band energies (18 atoms, 64 k-points, bands at 4 k-points): 13 s on 4 vCPUs (AMD EPYC).", "Our DFT code, r²SCAN DFPT Γ-point phonons, permittivity and Born charges with their ground state (18 atoms, 64 k-points, further k-points of its own for the field's response): 54 s on 16 vCPUs (AMD EPYC).", "pydefect, finite-size charge corrections, 12 runs: 2 to 3 s each on 4 vCPUs, summing to 30 s.", "Its runs, timed or not, include those on the perfect crystal, and the semilocal search for the defect's structures."]}}